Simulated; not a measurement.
{"formula": "CuCrO2", "space_group": "R-3m", "property": "the electronic and static permittivities, Born charges and optical vibrations at Γ", "method": {"name": "the dielectric response, starting from the crystal as relaxed in PBE+D3", "program": "our DFT code", "run_in": "PBE+D3", "as_run": ["Our DFT code calculated the response to a field and the vibrations at Γ by perturbation theory in PBE+D3, for the relaxed crystal, in its magnetic order and averaged over that order's domains."], "by_quantity": ["birefringence: PBE+D3, of the electrons alone, at long wavelengths; in size", "refractive index: PBE+D3, of the electrons alone, at long wavelengths"], "in_general": "Perturbation theory gives the electronic permittivity and, except in most magnets, the Born charges. Where it can't take the ground state's functional, another stands in. Harmonic vibrations give the ions' part. Against measurements, r²SCAN's electronic permittivity was typically 5% off (HSE06's 2%), at worst 31% high or 66% low, and the top frequency 3%. Across 120 crystals, r²SCAN's static permittivity was typically 4% off below 20, and 21% above. Our DFT code gives the electrons' response and force constants. A repeat uses VASP. Our own scripts take slopes where runs give only forces or Berry phases, impose symmetry and sum rules, find the modes, and apply Gonze and Lee's formulas."}, "notes": ["Our DFT code calculated the response to a field and the vibrations at Γ by perturbation theory in PBE+D3, for the relaxed crystal, in its magnetic order and averaged over that order's domains."], "structure": {"cell": {"a": 2.927, "c": 17.34}, "sites": [["Cu", "3a", 0, 0, 0], ["Cr", "3b", 0, 0, 0.5], ["O", "6c", 0, 0, 0.1067]], "relaxed_in": "PBE+D3", "starting_structure": "a measured one from the Crystallography Open Database"}, "values": {"electronic_permittivity": 9.05, "static_permittivity": 12.0, "refractive_index": 3.008, "birefringence": 0.248, "lowest_optical_vibration_at_Γ_in_cm⁻¹": 137, "highest_vibration_at_Γ_without_the_longitudinal_shift_in_cm⁻¹": 672, "highest_vibration_at_Γ_with_the_longitudinal_shift_in_cm⁻¹": 718}, "notes_on_the_results": {"notes": ["Electronic permittivity ε∞, with the ions held: 9.54 in the plane of a and b and 8.06 along c, with a mean of 9.05. Well below the gap and above the vibrations, the mean gives a refractive index of 3.008, and the birefringence is 0.248, with the lower index for a field along c.", "Born charges in e, as means over directions: Cu +0.91 (principal values +0.61, +0.61 and +1.50), Cr +3.02 (principal values +1.86, +3.60 and +3.60), O −1.96 (principal values −2.10, −2.10 and −1.68).", "Static permittivity, with the ions free and the cell held: 13.4 in the plane of a and b and 9.22 along c, with a mean of 12.0. Of the 2.95 that the ions add to the mean, 2.55 comes from the vibration at 492 cm⁻¹ (kinetic energy 67% O and 32% Cr) and 0.38 from that at 672 cm⁻¹ (78% O and 13% Cr). The polar vibrations' mean frequency, weighted by what each adds and taken over inverse squares, is 508 cm⁻¹. That leaves out those under 492 cm⁻¹, which together add only 0.02.", "Optical vibrations at Γ, without the longitudinal shift, in cm⁻¹: 137* (×2), 370*, 438 (×2), 492* (×2), 667, 672*. Those marked * are infrared-active. The lowest one's kinetic energy is 56% Cu, 33% Cr and 11% O, and the highest one's 78% O and 13% Cr. With the field that a long polar wave brings, the highest frequency in any direction is 718 cm⁻¹."]}, "run_times": {"this_calculation": ["Our DFT code, PBE+D3 DFPT Γ-point phonons, permittivity and Born charges with their ground state (16 atoms, 90 k-points, 384-point k-mesh for the field's response in a reduced basis, spin-polarised): 11 min on 16 vCPUs (Intel Xeon)."]}}